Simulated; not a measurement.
{"formula": "Sc6Ni2As", "space_group": "Immm", "property": "orbital make-up of the electronic states", "method": {"name": "r²SCAN, with Löwdin's projections of the states", "program": "our DFT code", "known_error": "In our tests on 61 crystals, our DFT code and VASP agreed within 0.05 eV on a centre and 1 point on a share nine times in ten, but another choice of orbitals often changes a share by 10 to 60% of itself, and typically moves a centre by 0.1 eV, or by 0.3 for an early metal's d and 0.7 for a metal's p."}, "notes": ["Our DFT code projects the states on free atoms' orbitals, made orthogonal by Löwdin's method, and our own script averages over energy, so counts and shares are approximate.", "A shell's centre is the mean energy of the middle 80% of its filled states, over all its element's atoms, and its marks are the means around their 10% and 90% points. Its count includes its share of the bonds, so a formally empty shell has one too.", "Energies are from the Fermi level, and states are counted down to −12 eV, or −17 for Sc 3d, As 4s and As 4p. A shell may have gaps between its marks, so its centre is a mean and needn't be a level. Weight in a distant band can pull a mark far out, and the centre too.", "Densities of states are of both spins, and are converged to about 5%, except beside narrow peaks and in dips. Those at the Fermi level are averaged over about 0.1 eV, so beside a steep edge they take in its tail.", "The rest of the states lies in shells that aren't named, such as most elements' outer s, or in no orbital, as between the atoms. Most metals' empty p shells aren't projected on, so their neighbours' counts and shares take in part of that weight.", "The d shell of Sc is wide enough to take in part of the neighbours' states, so its weight in the filled states and at the Fermi level can be too high."], "caution": "The crystal's structure or ground state is in some doubt; see the notes after the results.", "structure": {"cell": {"a": 8.582, "b": 8.842, "c": 9.305}, "sites": [["Sc", "8l", 0, 0.2986, 0.2258], ["Sc", "8m", 0.1968, 0, 0.1713], ["Sc", "8n", 0.2931, 0.3196, 0], ["Ni", "4g", 0, 0.1478, 0], ["Ni", "4i", 0, 0, 0.3684], ["As", "2b", 0, 0.5, 0.5], ["As", "2d", 0.5, 0, 0.5]], "relaxed_in": "r²SCAN", "starting_structure": "a calculated one from the Alexandria database"}, "values": {"filled_shells": {"Sc 3d": {"electrons_per_atom": 1.9, "centre_eV": -1.63, "lower_mark_eV": -3.8, "upper_mark_eV": -0.2}, "Ni 3d": {"electrons_per_atom": 8.8, "centre_eV": -2.44, "lower_mark_eV": -3.1, "upper_mark_eV": -1.5}, "As 4s": {"electrons_per_atom": 1.6, "centre_eV": -11.7, "lower_mark_eV": -11.9, "upper_mark_eV": -9.4}, "As 4p": {"electrons_per_atom": 4.1, "centre_eV": -3.82, "lower_mark_eV": -5.0, "upper_mark_eV": -2.0}}, "states_at_the_fermi_level_per_eV_per_atom": 0.82, "mean_states_per_eV_per_atom_in_ranges_from_the_fermi_level": {"−1.5 to 0 eV": 0.73, "−0.3 to 0 eV": 0.82, "0 to 0.3 eV": 0.86, "0 to 1.5 eV": 1.28}, "shares_at_the_fermi_level_percent": {"Sc 3d": 68, "Ni 3d": 11, "As 4p": 3, "the rest": 17}, "states_at_the_fermi_level_per_eV_per_atom_of_its_element": {"Sc 3d": 0.83, "Ni 3d": 0.42, "As 4s": 0.033, "As 4p": 0.22}}, "ground_state": {"method": "r²SCAN", "program": "our DFT code", "energy_above_hull_meV_per_atom": 87, "magnetic_order": "ferromagnetic", "kind_of_order_is_decided_in_this_method": false}, "notes_on_the_results": {"notes": ["Within 1.5 eV of the Fermi level the density of states, per eV and atom and averaged over about 0.1 eV, is highest (1.84) at +0.95 eV. Within 1.5 eV of the Fermi level it is lowest (0.54) at −0.70 eV.", "The remaining notes are on the crystal's structure and ground state.", "The magnetic order is undecided, since the lowest states are too close to rank with confidence. DFT often gives a metal weak moments that the real one lacks, so this one's may not be real."]}, "run_times": {"this_property": ["Our DFT code, r²SCAN single point with density of states (18 atoms, 6×6×6 k-mesh, 11×11×11 k-mesh for the density of states, spin-polarised): 5.4 min on 16 vCPUs (Intel Xeon)."]}}